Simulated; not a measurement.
{"formula": "AgAlCr4Te8", "space_group": "F-43m", "property": "magnetocrystalline anisotropy and orbital moments", "method": {"name": "r²SCAN with spin–orbit coupling, by second variation with a local stand-in for r²SCAN's exchange–correlation kernel in the spins' response", "program": "dft", "known_error": "We haven't tested its orbital moments against measurements."}, "notes": ["These values belong to the calculated collinear order, which may well not be the real one, and another order would have others.", "The crystal and its order are cubic, so to second order in the coupling no direction is favoured. The fourth-order constant that is left isn't calculated.", "Orbital moments are means over a site's atoms, within atomic spheres, in second variation, and positive where parallel to the atom's spin.", "The finest k-mesh has 64 points, with 203 empty bands and a smearing of 0.05 eV.", "An element's sites are numbered as they come in the structure.", "The remaining notes are on the crystal's structure and ground state.", "r²SCAN+rVV10 can choose the wrong magnetic order, or give one to a crystal that really has none."], "caution": "The crystal's structure or ground state is in some doubt; see the notes after the results.", "values": {"anisotropy_constant_MJ_per_m3": null, "spin_magnetisation_T": 0.37, "orbital_moments_μB": {"spins along a": {"Al": 0.002, "Cr": 0.016, "Te1": 0.005, "Te2": 0.01}}}, "structure": {"cell": {"a": 11.445}, "sites": [["Ag", "4a", 0, 0, 0], ["Al", "4c", 0.25, 0.25, 0.25], ["Cr", "16e", 0.6279, 0.6279, 0.6279], ["Te", "16e", 0.3837, 0.3837, 0.3837], ["Te", "16e", 0.8629, 0.8629, 0.8629]], "relaxed_in": "r²SCAN+rVV10", "starting_structure": "a calculated one, made by putting other elements into a structure from the Materials Project or the Crystallography Open Database and relaxing it with the learned potential PET-OMat"}, "ground_state": {"method": "r²SCAN+rVV10", "program": "dft", "energy_above_hull_meV_per_atom": 0, "magnetic_order": "ferromagnetic", "kind_of_order_is_decided_in_this_method": false}, "notes_on_the_results": {"notes": ["Spin–orbit coupling is added to the collinear state by second variation. In r²SCAN the spin moments within atomic spheres are Ag −0.06, Cr 3.15, Te1 −0.09, Te2 −0.18 μB. Without spin–orbit coupling, and on a rough k-mesh, the gap is about 0.1 eV.", "The remaining notes are on the crystal's structure and ground state.", "The magnetic order is undecided, since the lowest states are too close to rank with confidence.", "The gap depends on the order: in r²SCAN+rVV10 and on the same k-points, another state, with opposed spins and no net moment, has a gap that is 0.45 eV wider.", "Calculated moments can open a gap as narrow as this crystal's in one that is really a metal, as r²SCAN's do in TaSe₂, though a real gap may also be wider."]}, "run_times": {"this_property": ["r²SCAN single point with force-theorem magnetic anisotropy (14 atoms, 4×4×4 k-mesh, spin-polarised): 2.1 min on 4 vCPUs (AMD EPYC)."]}}